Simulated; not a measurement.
{"formula": "Mg2Ag2Ga", "space_group": "Cmc2_1", "property": "orbital make-up of the electronic states", "method": {"name": "r²SCAN, with Löwdin's projections of the states", "program": "our DFT code", "known_error": "In our tests on 61 crystals, our DFT code and VASP agreed within 0.05 eV on a centre and 1 point on a share nine times in ten, but another choice of orbitals often changes a share by 10 to 60% of itself, and typically moves a centre by 0.1 eV, or by 0.3 for an early metal's d and 0.7 for a metal's p."}, "notes": ["Our DFT code projects the states on free atoms' orbitals, made orthogonal by Löwdin's method, and our own script averages over energy, so counts and shares are approximate.", "A shell's centre is the mean energy of the middle 80% of its filled states, over all its element's atoms, and its marks are the means around their 10% and 90% points. Its count includes its share of the bonds, so a formally empty shell has one too.", "Energies are from the Fermi level, and states are counted down to −12 eV, or −17 for Ga 4s and Ga 4p. A shell may have gaps between its marks, so its centre is a mean and needn't be a level. Weight in a distant band can pull a mark far out, and the centre too.", "Densities of states are of both spins, and are converged to about 5%, except beside narrow peaks and in dips. Those at the Fermi level are averaged over about 0.1 eV, so beside a steep edge they take in its tail."], "caution": "Some of these results are doubtful; see the notes after them.", "values": {"filled_shells": {"Ag 4d": {"electrons_per_atom": 9.8, "centre_eV": -5.42, "lower_mark_eV": -6.2, "upper_mark_eV": -4.5}, "Ga 4s": {"electrons_per_atom": 1.6, "centre_eV": -6.39, "lower_mark_eV": -8.6, "upper_mark_eV": -1.7}, "Ga 4p": {"electrons_per_atom": 3.2, "centre_eV": -2.86, "lower_mark_eV": -6.2, "upper_mark_eV": -0.5}}, "states_at_the_fermi_level_per_eV_per_atom": 0.24, "mean_states_per_eV_per_atom_in_ranges_from_the_fermi_level": {"−1.5 to 0 eV": 0.32, "−0.3 to 0 eV": 0.29, "0 to 0.3 eV": 0.22, "0 to 1.5 eV": 0.26}, "shares_at_the_fermi_level_percent": {"Ga 4p": 40, "Ag 4d": 6, "Ga 4s": 5, "the rest": 49}, "states_at_the_fermi_level_per_eV_per_atom_of_its_element": {"Ag 4d": 0.036, "Ga 4s": 0.061, "Ga 4p": 0.47}}, "structure": {"cell": {"a": 4.344, "b": 14.82, "c": 5.657}, "sites": [["Mg", "4a", 0, 0.017, 0], ["Mg", "4a", 0, 0.218, 0.0337], ["Ag", "4a", 0, 0.1649, 0.5435], ["Ag", "4a", 0, 0.3919, 0.7486], ["Ga", "4a", 0, 0.3967, 0.267]], "relaxed_in": "r²SCAN", "starting_structure": "a calculated one from the Alexandria database"}, "ground_state": {"method": "r²SCAN", "program": "our DFT code", "energy_above_hull_meV_per_atom": 70, "magnetic_order": "none"}, "notes_on_the_results": {"notes": ["Within 1.5 eV of the Fermi level the density of states, per eV and atom and averaged over about 0.1 eV, is highest (0.34) at −0.40 eV. Within 1.5 eV of the Fermi level it is lowest (0.22) at +0.30 eV.", "The rest of the states lies in shells that aren't named, such as most elements' outer s, or in no orbital, as between the atoms. At the Fermi level it is so large that the named shells are a poor description. Most metals' empty p shells aren't projected on, so their neighbours' counts and shares take in part of that weight."]}, "run_times": {"this_property": ["Our DFT code, r²SCAN single point with density of states (10 atoms, 567 k-points, 3,072-point k-mesh for the density of states): 2.3 min on 16 vCPUs (Intel Xeon)."]}}